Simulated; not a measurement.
{"formula": "La2MgGaSe5", "space_group": "Cmc2_1", "property": "orbital make-up of the electronic states", "method": {"name": "r²SCAN+rVV10, with Löwdin's projections of the states", "program": "our DFT code", "known_error": "In our tests on 61 crystals, our DFT code and VASP agreed within 0.05 eV on a centre and 1 point on a share nine times in ten, but another choice of orbitals often changes a share by 10 to 60% of itself, and typically moves a centre by 0.1 eV, or by 0.3 for an early metal's d and 0.7 for a metal's p."}, "notes": ["Our DFT code projects the states on free atoms' orbitals, made orthogonal by Löwdin's method, and our own script averages over energy, so counts and shares are approximate.", "A shell's centre is the mean energy of the middle 80% of its filled states, over all its element's atoms, and its marks are the means around their 10% and 90% points. Its count includes its share of the bonds, so a formally empty shell has one too.", "Energies are from the Fermi level, and states are counted down to −12 eV, or −17 for La 5d, Ga 4s, Ga 4p and Se 4p. A shell may have gaps between its marks, so its centre is a mean and needn't be a level. Weight in a distant band can pull a mark far out, and the centre too.", "Densities of states are of both spins, and are converged to about 5%, except beside narrow peaks and in dips. Those at the Fermi level are averaged over about 0.1 eV, so beside a steep edge they take in its tail.", "The rest of the states lies in shells that aren't named, such as most elements' outer s, or in no orbital, as between the atoms. Most metals' empty p shells aren't projected on, so their neighbours' counts and shares take in part of that weight.", "The d shell of La is wide enough to take in part of the neighbours' states, so its weight in the filled states and at the Fermi level can be too high.", "The f shell of La is empty in the free atom, so its count is mixed in from other states, and its weight in the filled states and at the Fermi level depends much on the projection.", "These states are calculated without spin–orbit coupling, which would split Se 4p."], "values": {"filled_shells": {"La 5d": {"electrons_per_atom": 1.8, "centre_eV": null, "lower_mark_eV": null, "upper_mark_eV": -1.5}, "La 4f": {"electrons_per_atom": 0.2, "centre_eV": -3.2, "lower_mark_eV": -5.0, "upper_mark_eV": -0.2}, "Ga 4s": {"electrons_per_atom": 1.2, "centre_eV": -7.99, "lower_mark_eV": -15.2, "upper_mark_eV": -1.0}, "Ga 4p": {"electrons_per_atom": 1.7, "centre_eV": null, "lower_mark_eV": null, "upper_mark_eV": -3.1}, "Se 4p": {"electrons_per_atom": 4.7, "centre_eV": -4.35, "lower_mark_eV": -6.4, "upper_mark_eV": -3.0}}, "states_at_the_fermi_level_per_eV_per_atom": 0.22, "mean_states_per_eV_per_atom_in_ranges_from_the_fermi_level": {"−1.5 to 0 eV": 0.074, "−0.3 to 0 eV": 0.16, "0 to 0.3 eV": 0.23, "0 to 1.5 eV": 2.36}, "shares_at_the_fermi_level_percent": {"La 5d": 48, "La 4f": 16, "Se 4p": 13, "Ga 4s": 10, "Ga 4p": 4, "the rest": 9}, "states_at_the_fermi_level_per_eV_per_atom_of_its_element": {"La 5d": 0.48, "La 4f": 0.16, "Ga 4s": 0.19, "Ga 4p": 0.086, "Se 4p": 0.053}}, "structure": {"cell": {"a": 4.178, "b": 17.536, "c": 12.057}, "sites": [["La", "4a", 0, 0.1183, 0], ["La", "4a", 0, 0.1312, 0.3701], ["Mg", "4a", 0, 0.2057, 0.665], ["Ga", "4a", 0, 0.442, 0.2317], ["Se", "4a", 0, 0.0459, 0.6323], ["Se", "4a", 0, 0.291, 0.0172], ["Se", "4a", 0, 0.3128, 0.3198], ["Se", "4a", 0, 0.3557, 0.6817], ["Se", "4a", 0, 0.497, 0.9108]], "relaxed_in": "r²SCAN+rVV10", "starting_structure": "a calculated one from the Alexandria database"}, "ground_state": {"method": "r²SCAN+rVV10", "program": "our DFT code", "energy_above_hull_meV_per_atom": 96, "magnetic_order": "none"}, "notes_on_the_results": {"notes": ["Part of La 5d lies far down, among the s bands, which pull its lower mark down to −12.2 eV, and can pull its centre too, which comes out at −4.87 eV, so neither is given as a value.", "Part of Ga 4p lies far down, among the s bands, which pull its lower mark down to −14.8 eV, and can pull its centre too, which comes out at −7.60 eV, so neither is given as a value.", "Within 1.5 eV of the Fermi level the density of states, per eV and atom and averaged over about 0.1 eV, is highest (8.04) at +1.10 eV. It stays above half of that from +0.88 to +1.23 eV. Unaveraged, it is under 0.002, as in a gap or a very light band, from about −2.23 to −1.13 eV."]}, "run_times": {"this_property": ["Our DFT code, r²SCAN+rVV10 single point with density of states (18 atoms, 243 k-points, 1,536-point k-mesh for the density of states): 4.8 min on 16 vCPUs (AMD EPYC)."]}}